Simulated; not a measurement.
{"formula": "VO2", "space_group": "C2/m", "property": "band gap", "method": {"name": "HSE06, without phonons or spin–orbit coupling", "program": "dft", "known_error": "In our tests on seven magnetic oxides of Ti or V, HSE06's gap was 0.9 to 2.2 eV wider than the measured one."}, "notes": ["The least direct gap is taken within one spin.", "HSE06's band edges were sought on its k-mesh, at points where the ground state's bands lie at or near their edges, and where its own levels pointed to a narrower gap. So a place that symmetry doesn't fix is usually taken from those bands, and is only rough.", "HSE06 can hold up moments and open a false gap in a compound that is really a metal, as many with one d electron or a mixed valence are.", "Coordinates of k are in the reciprocal axes of the conventional cell.", "The remaining notes are on the crystal's structure and ground state.", "A real form can lie above another if it is made at high pressure or temperature. DFT can also misrank two forms, as r²SCAN puts rutile above anatase, and hcp Co above bcc.", "r²SCAN+U can choose the wrong magnetic order, or give one to a crystal that really has none.", "A U can give moments to a compound with one d electron that really has none, as it does the metal SrVO₃, and VO₂, whose ions really pair."], "caution": "The crystal's structure or ground state is in some doubt; see the notes after the results.", "values": {"band_gap_eV": 1.87, "gap_type": "indirect", "valence_top_at": "near k = (0.45, 0.51, 0.12)", "conduction_bottom_at": "zone-boundary point k = (1, 0, −0.5)", "least_direct_gap_eV": 2.16, "least_direct_gap_at": "near k = (0.45, 0.51, 0.12)", "sizes_of_the_largest_moments_within_atomic_spheres_μB": {"V": 0.83}}, "structure": {"cell": {"a": 8.878, "b": 5.993, "c": 4.458, "beta": 90.48}, "sites": [["V", "4g", 0, 0.2396, 0], ["V", "4i", 0.2582, 0, 0.4866], ["O", "4i", 0.0972, 0, 0.7979], ["O", "4i", 0.3956, 0, 0.1997], ["O", "8j", 0.149, 0.2561, 0.2984]], "relaxed_in": "r²SCAN+U (U = 1 eV on V)", "starting_structure": "a calculated one from the Materials Project"}, "measured": ["The measured band gap is 0.6 ± 0.1 eV, in a phase that strain holds, at an unstated temperature, by infrared spectroscopy and ellipsometry, on a twinned crystal, taken here to be of the form with space group C2/m (Huffman et al., arXiv:1608.08227, 2016).", "A measured gap includes the effects of vibrations and of spin–orbit coupling, which usually narrow it, and an optical one is lower again by the exciton's binding. Where the gap is indirect, a value that isn't said to be direct or indirect may be the lowest direct gap."], "ground_state": {"method": "r²SCAN+U", "program": "dft", "energy_above_hull_meV_per_atom": 9, "band_gap_eV": 0.45, "magnetic_order": "ferromagnetic", "kind_of_order_is_decided_in_this_method": false}, "notes_on_the_results": {"notes": ["Both edges belong to the majority spin.", "The remaining notes are on the crystal's structure and ground state.", "The crystal lies 9 meV per atom above another structure of this formula, one from our own calculations in space group P2_1/c.", "The magnetic order is undecided, since the lowest states are too close to rank with confidence.", "The gap depends on the order: in r²SCAN+U and on the same k-points, another state, with opposed spins and no net moment, has a gap that is 0.49 eV wider."]}, "run_times": {"this_property": ["HSE06 single point with band energies (12 atoms, 75 k-points, bands at 5 k-points, spin-polarised): 2.2 min on 16 vCPUs (AMD EPYC)."]}}